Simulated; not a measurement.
{"formula": "BaPtIn5", "space_group": "P4/mmm", "property": "plasma frequency and Fermi velocity", "method": {"name": "r²SCAN", "program": "The DFT code and BoltzTraP2 26.3.1", "known_error": "In our tests on 28 metals, its plasma frequencies missed the measured ones by 13% in the median and were mostly too high, most of all in the magnets Fe and FeSn, at 1.7 and 2.6 times the measured."}, "notes": ["BoltzTraP2 interpolated the bands from 288 irreducible k-points. The sums over the Fermi surface are at 300 K, without spin–orbit coupling. The plasma frequency is Drude's, unscreened. All electrons are taken to have one mean free path λ, which isn't calculated. Correlations that make electrons heavier are left out."], "structure": {"cell": {"a": 4.852, "c": 7.828}, "sites": [["Ba", "1a", 0, 0, 0], ["Pt", "1b", 0, 0, 0.5], ["In", "1c", 0.5, 0.5, 0], ["In", "4i", 0, 0.5, 0.3102]], "relaxed_in": "r²SCAN", "starting_structure": "a calculated one from the Alexandria database"}, "values": {"plasma_frequency_eV": 5.24, "rms_fermi_velocity_1e5_m_per_s": 9.16, "resistivity_times_mean_free_path_1e-16_ohm_m2": 17.0, "lowest_plasma_frequency_eV": 4.67, "highest_plasma_frequency_eV": 5.5, "resistivity_times_mean_free_path_along_best_axis_1e-16_ohm_m2": 15.2, "resistivity_times_mean_free_path_along_worst_axis_1e-16_ohm_m2": 22.5}, "ground_state": {"method": "r²SCAN", "program": "dft", "energy_above_hull_meV_per_atom": 106, "magnetic_order": "none"}, "notes_on_the_results": {"notes": ["The plasma frequency is 5.50 eV in the ab plane and 4.67 along c, with a root mean square of 5.24. On their own k-mesh, these sums have 0.33 states per eV and atom at the Fermi level.", "The resistivity times λ is 15.2 × 10⁻¹⁶ Ω m² in the ab plane and 22.5 along c, with a harmonic mean of 17.0."]}, "run_times": {"this_property": ["r²SCAN single point with band energies, 2 runs (7 atoms, 256 k-points): 13 s (bands at 50 k-points) and 20 s (bands at 126 k-points) on 4 vCPUs.", "r²SCAN single point with band energies, 3 runs (7 atoms, 256 k-points): from 9 s (bands at 288 k-points) to 13 s (bands at 320 k-points) on 16 vCPUs (AMD EPYC), summing to 33 s.", "BoltzTraP2, band interpolation and Boltzmann transport, 3 runs (7 atoms): from 8 s (5 bands, 126 irreducible k-points) to 11 s (4 bands, 50 irreducible k-points) on 4 vCPUs (AMD EPYC), summing to 27 s.", "Together these used 13 vCPU-minutes."]}}